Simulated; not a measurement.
{"material": "amorphous SiO₂/largely crystalline HfO₂ with an oxide layer of 75% Nb and 25% Zr", "family": "dipole layers between amorphous silica and largely crystalline hafnia", "design": {"dopant": "Nb", "codopant": "Zr", "share": 25}, "added_cations_1e14_per_cm2": {"Nb": 5.44, "Zr": 1.81}, "method": "Learned potentials made this structure. NEP89 quenched the two films, and PET-MAD relaxed them, and then, with every mass set to 25 u, melted the middle of the stack at 5000 K, held it at 3200 K for 4.5 ps, cooled it to 1400 K in 9 ps and then to 100 K, and relaxed it. r²SCAN at 500 eV (PAW, Γ point, dipole correction) then relaxed it for up to 12 steps, towards 0.12 eV/Å. Atoms tagged 0 stayed where the potentials put them, and those tagged 2 moved as one body. The undoped stacks' and crystalline oxides' values were calculated beforehand in the DFT code, with the same PAW files. A threshold shift is the vacuum step of a blank, which is the same stack with a layer of HfO₂, less this stack's.", "check_against_measurements": "This method missed its check: for six elements, differences between mean shifts were 0.32 V off, where 0.25 was allowed and predicting no change gives 0.44. That supports a large change's direction, and not its size. The other quantities are unchecked. No measured shift was compared for Nb. No measured shift was compared for Zr.", "limits": "There is no silicon channel, gate metal or fixed charge, and the layer was put at the interface by hand. The potentials have no explicit long-range electrostatics. PET-MAD's energies favour large dipoles more than r²SCAN's do, so it probably exaggerates differences between layers. The slab's free faces can set its gap. The melt's height is fixed by an assumed volume for each oxide, which the added thickness mostly repeats.", "note": "This is one small glass. Its step scatters from glass to glass by 0.6 to 1.2 V, depending on the layer, so only the mean of many is a prediction. A state's shares are as the DFT code divides it among the atoms, and another division would give other shares.", "zero_of_the_shifts": "The blank only adds HfO₂ to HfO₂, which should shift nothing, yet its vacuum step lies 0.26 ± 0.05 V from that of the stack with no layer, for an unknown cause. So the zero of these shifts is unsure by about that much, and those from the blank were mostly more negative than the measured ones. This layer's mean shift is negative from the blank and positive from the stack with no layer, so the calculation doesn't show which way it moves a threshold.", "threshold_shift_of_all_cells_V": {"mean": -0.156, "standard_error": 0.06, "cells": 126, "mean_from_the_stack_with_no_layer": 0.112}, "r2SCAN": {"vacuum_step_hafnia_less_silica_eV": -2.651, "slab_gap_eV": 2.795, "highest_filled_state_shares": {"Si": 0.01, "O": 0.95, "Hf": 0.01, "Zr": 0.02, "Nb": 0.01}, "lowest_empty_state_shares": {"Si": 0.0, "O": 0.3, "Hf": 0.06, "Zr": 0.0, "Nb": 0.64}, "threshold_shift_V": 0.799, "largest_force_left_eV_per_angstrom": 0.082, "dopants": {"Nb": {"effective_coordination_number": 4.83, "oxygen_bond_angstrom": 1.938, "share_of_its_oxygens_on_Si": 0.2, "share_of_its_oxygens_on_Hf": 0.57}, "Zr": {"effective_coordination_number": 4.72, "oxygen_bond_angstrom": 2.057, "share_of_its_oxygens_on_Si": 0.0, "share_of_its_oxygens_on_Hf": 0.5}}, "Si_O_Si_bridges": 45, "oxygens_on_one_Si": 6, "O_O_bonds": 0}, "structure_from_the_learned_potentials": {"cell_angstrom": [10.5, 10.5, 30.0], "elements": "Si Si Si O O O O O Si O O O O O O O O O Si O Si O O O Si O O O O O Si O Si O O Si Si O Si Si Si O O O Si O O O Si O O Si O Si Si O O O O O O O O Si O O O Si Si O Si Si Hf O O Hf Hf O Hf O O O O O O Hf O Hf O Hf Hf O O Hf Hf O O O O Hf O O Hf O O O O Hf Hf Hf O Hf O O O O O Hf O O O O O Hf O Hf Hf O Hf O O O Hf O Hf O O O O O Hf O O O O O O O Zr O Nb O Nb Nb O O O O O O Nb O Zr O O O O O Nb Nb O", "tags": "101000110010010110110100101010110101100011110110011011010001100101011000122122212221121222221212122211121121112211112121112121221111222221211121111111111111111111111111111", "positions_angstrom": [[6.132, 9.244, 10.871], [5.356, 6.507, 6.115], [5.574, 1.508, 9.44], [4.18, 5.397, 5.954], [1.628, 4.806, 5.883], [1.114, 8.47, 8.049], [4.928, 2.205, 10.73], [4.992, 4.009, 12.575], [8.049, 5.33, 6.327], [6.78, 2.412, 8.78], [0.419, 1.82, 12.75], [6.089, 2.103, 6.263], [2.906, 4.525, 8.179], [3.136, 1.904, 12.617], [0.042, 10.028, 6.251], [8.349, 2.742, 12.818], [5.003, 6.713, 12.591], [6.75, 5.894, 5.522], [2.895, 5.606, 9.397], [5.305, 9.316, 12.266], [1.043, 8.726, 6.457], [5.547, 8.029, 9.982], [2.514, 9.02, 5.898], [9.442, 9.755, 8.583], [0.44, 1.829, 9.765], [4.476, 9.098, 7.801], [1.742, 10.074, 12.668], [7.927, 3.803, 6.836], [9.889, 8.466, 12.724], [8.487, 1.21, 7.032], [0.301, 4.785, 10.636], [1.676, 1.098, 10.528], [0.017, 8.71, 9.207], [0.289, 5.078, 12.233], [3.513, 2.834, 6.242], [1.789, 1.116, 12.163], [9.366, 1.622, 12.233], [0.571, 7.324, 5.797], [4.574, 1.642, 6.615], [4.758, 7.742, 8.635], [4.662, 2.427, 12.315], [9.535, 1.555, 10.589], [6.113, 0.073, 9.953], [8.723, 0.234, 12.776], [0.358, 5.767, 6.236], [0.788, 3.379, 10.037], [0.737, 9.083, 10.576], [5.62, 6.753, 7.698], [9.351, 6.058, 8.762], [1.453, 5.8, 10.097], [9.31, 5.002, 9.988], [4.083, 9.208, 6.221], [3.965, 5.249, 10.557], [1.41, 5.95, 13.052], [9.804, 0.37, 7.455], [9.594, 7.439, 9.513], [4.896, 7.964, 5.496], [0.142, 5.61, 7.857], [4.504, 1.344, 8.219], [7.673, 8.891, 11.25], [2.826, 5.199, 12.965], [0.369, 1.413, 8.159], [4.37, 0.25, 5.797], [4.224, 5.373, 12.163], [9.456, 5.36, 5.5], [1.696, 7.425, 12.448], [3.315, 7.041, 8.802], [0.891, 8.785, 12.17], [8.441, 9.155, 12.651], [8.207, 6.273, 7.648], [3.06, 4.377, 6.555], [7.349, 2.369, 7.244], [8.176, 9.883, 20.433], [9.92, 5.122, 24.448], [6.423, 7.928, 24.503], [6.252, 2.108, 19.117], [1.174, 9.08, 24.072], [9.922, 10.371, 24.449], [8.171, 3.829, 24.077], [1.221, 3.302, 18.875], [1.172, 7.61, 22.682], [1.17, 5.085, 22.49], [2.921, 5.122, 24.443], [4.601, 3.34, 18.773], [8.308, 8.273, 18.973], [2.922, 1.246, 22.973], [2.976, 8.898, 20.582], [8.174, 9.078, 24.076], [6.419, 2.679, 24.504], [6.421, 1.242, 22.978], [1.171, 3.83, 24.071], [8.169, 2.358, 22.69], [9.956, 10.099, 16.961], [2.923, 6.496, 22.973], [8.046, 4.762, 20.349], [4.68, 10.335, 22.491], [6.372, 0.912, 20.806], [2.923, 7.932, 24.499], [4.677, 5.086, 22.492], [4.672, 3.829, 24.074], [9.922, 0.908, 20.8], [2.966, 6.199, 20.81], [1.165, 10.019, 20.442], [8.172, 7.609, 22.687], [1.02, 6.04, 14.62], [7.828, 1.242, 15.247], [8.171, 5.082, 22.493], [6.393, 7.484, 18.591], [2.93, 7.427, 19.077], [2.91, 2.206, 19.296], [4.674, 7.61, 22.685], [9.92, 1.243, 22.976], [1.162, 8.624, 18.94], [10.48, 4.754, 16.815], [4.444, 0.783, 18.931], [6.321, 3.633, 20.713], [8.171, 10.333, 22.494], [8.055, 0.146, 16.925], [6.421, 5.12, 24.45], [2.942, 3.681, 20.671], [4.569, 6.133, 18.675], [1.303, 6.05, 18.857], [1.17, 10.335, 22.489], [8.535, 4.476, 17.067], [9.925, 7.931, 24.499], [4.685, 9.963, 20.433], [4.675, 9.08, 24.074], [1.17, 2.358, 22.682], [1.158, 4.778, 20.39], [8.182, 0.754, 18.919], [6.771, 5.892, 17.295], [10.029, 6.199, 20.836], [6.423, 6.493, 22.977], [4.672, 2.36, 22.684], [9.921, 6.494, 22.975], [6.422, 10.37, 24.452], [2.923, 10.372, 24.442], [9.812, 3.574, 20.373], [2.92, 2.682, 24.497], [6.378, 8.878, 20.373], [4.695, 4.833, 20.317], [2.864, 0.964, 20.893], [9.922, 2.681, 24.501], [9.951, 8.857, 20.643], [7.433, 8.532, 13.814], [5.684, 3.63, 15.467], [6.737, 9.092, 17.149], [1.088, 8.917, 14.971], [4.995, 5.215, 16.352], [2.773, 10.3, 16.894], [1.353, 5.926, 16.461], [4.869, 9.43, 15.038], [1.169, 9.191, 16.652], [10.133, 2.104, 19.081], [5.735, 1.777, 13.334], [7.61, 3.549, 18.653], [10.4, 7.407, 17.188], [2.462, 7.536, 17.021], [1.179, 0.891, 18.919], [6.51, 6.202, 20.497], [5.55, 8.162, 13.847], [2.933, 4.929, 16.546], [4.791, 10.118, 16.948], [8.158, 4.092, 15.191], [9.444, 2.433, 17.431], [5.177, 6.749, 15.159], [4.609, 8.681, 18.531], [6.17, 1.159, 17.243], [7.139, 2.687, 14.371], [10.014, 7.383, 19.093], [8.88, 5.773, 18.732]]}, "structure_after_r2SCAN": {"cell_angstrom": [10.5, 10.5, 30.0], "elements": "Si Si Si O O O O O Si O O O O O O O O O Si O Si O O O Si O O O O O Si O Si O O Si Si O Si Si Si O O O Si O O O Si O O Si O Si Si O O O O O O O O Si O O O Si Si O Si Si Hf O O Hf Hf O Hf O O O O O O Hf O Hf O Hf Hf O O Hf Hf O O O O Hf O O Hf O O O O Hf Hf Hf O Hf O O O O O Hf O O O O O Hf O Hf Hf O Hf O O O Hf O Hf O O O O O Hf O O O O O O O Zr O Nb O Nb Nb O O O O O O Nb O Zr O O O O O Nb Nb O", "tags": "101000110010010110110100101010110101100011110110011011010001100101011000122122212221121222221212122211121121112211112121112121221111222221211121111111111111111111111111111", "positions_angstrom": [[6.2, 9.215, 10.835], [5.356, 6.507, 6.115], [5.592, 1.48, 9.421], [4.18, 5.397, 5.954], [1.628, 4.806, 5.883], [1.114, 8.47, 8.049], [4.917, 2.145, 10.711], [5.042, 3.935, 12.552], [8.049, 5.33, 6.327], [6.78, 2.412, 8.78], [0.46, 1.758, 12.737], [6.089, 2.103, 6.263], [2.906, 4.525, 8.179], [3.173, 1.855, 12.633], [0.042, 10.028, 6.251], [8.391, 2.656, 12.746], [5.106, 6.618, 12.538], [6.75, 5.894, 5.522], [2.919, 5.597, 9.388], [5.41, 9.257, 12.258], [1.043, 8.726, 6.457], [5.558, 8.016, 9.977], [2.514, 9.02, 5.898], [9.442, 9.755, 8.583], [0.483, 1.806, 9.752], [4.476, 9.098, 7.801], [1.799, 10.029, 12.649], [7.927, 3.803, 6.836], [9.961, 8.386, 12.712], [8.487, 1.21, 7.032], [0.318, 4.767, 10.612], [1.729, 1.088, 10.514], [0.017, 8.71, 9.207], [0.321, 5.048, 12.214], [3.513, 2.834, 6.242], [1.835, 1.073, 12.146], [9.423, 1.538, 12.195], [0.571, 7.324, 5.797], [4.574, 1.642, 6.615], [4.758, 7.742, 8.635], [4.694, 2.359, 12.294], [9.585, 1.488, 10.564], [6.166, 0.056, 9.94], [8.796, 0.146, 12.736], [0.358, 5.767, 6.236], [0.8, 3.356, 10.034], [0.747, 9.089, 10.569], [5.62, 6.753, 7.698], [9.351, 6.058, 8.762], [1.484, 5.776, 10.101], [9.325, 4.995, 9.983], [4.083, 9.208, 6.221], [4.022, 5.205, 10.508], [1.477, 5.908, 12.983], [9.804, 0.37, 7.455], [9.609, 7.432, 9.521], [4.896, 7.964, 5.496], [0.142, 5.61, 7.857], [4.504, 1.344, 8.219], [7.739, 8.834, 11.201], [2.884, 5.147, 12.894], [0.369, 1.413, 8.159], [4.37, 0.25, 5.797], [4.29, 5.296, 12.106], [9.456, 5.36, 5.5], [1.775, 7.386, 12.393], [3.315, 7.041, 8.802], [0.95, 8.741, 12.141], [8.51, 9.068, 12.604], [8.207, 6.273, 7.648], [3.06, 4.377, 6.555], [7.349, 2.369, 7.244], [8.303, 9.645, 20.31], [10.057, 4.835, 24.337], [6.56, 7.642, 24.392], [6.385, 1.878, 19.019], [1.31, 8.793, 23.961], [10.059, 10.085, 24.338], [8.307, 3.542, 23.966], [1.352, 3.074, 18.778], [1.309, 7.323, 22.571], [1.307, 4.799, 22.379], [3.057, 4.835, 24.332], [4.731, 3.114, 18.672], [8.441, 8.074, 18.841], [3.059, 0.96, 22.862], [3.113, 8.644, 20.489], [8.31, 8.792, 23.966], [6.555, 2.392, 24.393], [6.558, 0.956, 22.868], [1.308, 3.543, 23.96], [8.306, 2.072, 22.579], [10.055, 9.907, 16.845], [3.059, 6.209, 22.862], [8.16, 4.522, 20.241], [4.817, 10.048, 22.38], [6.524, 0.646, 20.697], [3.059, 7.645, 24.388], [4.814, 4.8, 22.381], [4.809, 3.543, 23.963], [10.04, 0.649, 20.7], [3.093, 5.936, 20.691], [1.3, 9.784, 20.333], [8.309, 7.322, 22.576], [1.117, 5.982, 14.562], [7.928, 1.087, 15.155], [8.308, 4.796, 22.382], [6.533, 7.298, 18.447], [3.061, 7.2, 18.966], [3.032, 1.974, 19.186], [4.811, 7.324, 22.574], [10.056, 0.957, 22.865], [1.296, 8.404, 18.856], [10.591, 4.564, 16.694], [4.583, 0.563, 18.852], [6.45, 3.374, 20.615], [8.308, 10.047, 22.383], [8.157, -0.054, 16.783], [6.558, 4.833, 24.34], [3.081, 3.423, 20.57], [4.708, 5.911, 18.563], [1.426, 5.827, 18.746], [1.307, 10.048, 22.378], [8.658, 4.283, 16.962], [10.062, 7.645, 24.389], [4.818, 9.711, 20.318], [4.812, 8.793, 23.963], [1.306, 2.072, 22.571], [1.297, 4.533, 20.266], [8.334, 0.533, 18.8], [6.919, 5.694, 17.204], [10.18, 5.948, 20.733], [6.56, 6.207, 22.866], [4.809, 2.074, 22.573], [10.058, 6.208, 22.864], [6.559, 10.083, 24.341], [3.06, 10.086, 24.331], [9.934, 3.331, 20.257], [3.056, 2.395, 24.386], [6.508, 8.624, 20.258], [4.828, 4.59, 20.198], [2.985, 0.71, 20.78], [10.059, 2.395, 24.39], [10.078, 8.602, 20.536], [7.524, 8.432, 13.777], [5.772, 3.453, 15.418], [6.845, 8.882, 17.033], [1.248, 8.76, 14.899], [5.107, 5.062, 16.27], [2.881, 10.128, 16.855], [1.47, 5.735, 16.374], [4.918, 9.286, 14.97], [1.278, 9.033, 16.576], [10.23, 1.87, 18.969], [5.786, 1.671, 13.271], [7.74, 3.318, 18.547], [10.52, 7.228, 17.104], [2.573, 7.358, 16.934], [1.276, 0.66, 18.818], [6.635, 5.942, 20.427], [5.644, 8.048, 13.774], [3.045, 4.753, 16.447], [4.885, 9.931, 16.861], [8.232, 3.945, 15.108], [9.59, 2.231, 17.314], [5.309, 6.62, 15.119], [4.727, 8.465, 18.432], [6.297, 0.956, 17.157], [7.208, 2.54, 14.293], [10.141, 7.16, 18.995], [8.997, 5.56, 18.648]]}, "run_times": ["melt and quench of 2 cells with the learned potential PET-MAD, 64 runs (171 atoms): 4,089 to 6,558 s each on 4 vCPUs (AMD EPYC).", "r²SCAN relaxation, 128 runs (171 atoms): 105 to 1,025 s each on 16 vCPUs (AMD EPYC, Intel Xeon).", "HSE06 single point, 4 runs (171 atoms): 503 to 756 s each on 16 vCPUs (AMD EPYC)."]}